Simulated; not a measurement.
{"series": "Crystals in Pm-3m with 1 Ga and 1 X in the primitive cell: Hall coefficients", "what_changes": "the element X, and at times its site or the structure's type", "about": "These values are gathered from the members' own records, and the series may have further members that aren't given here. A pair of members is compared in the methods that have both. The methods disagree on it if two put it in opposite orders, each by more than any stated margin, and it's otherwise too close to tell if one is within that margin. Signs are counted likewise. A percentage is null where the mean size is within the margin. Agreement between methods doesn't show that they're right.", "quantities": [{"quantity": "the mean weak-field Hall coefficient at 295 K, for equal mean free paths, in 1e-10 m³/C", "methods_and_checks": ["Plane-wave PAW DFT, on perfect crystals at zero pressure, some of which may really be disordered, or stable only at another pressure or temperature. The main method is r²SCAN. Every method takes the main one's 0 K lattice. The transport is semiclassical, and the scattering isn't calculated: all states are assumed to have equal paths. The mean is a third of the Hall tensor's trace, and is negative for electrons. Our Hall coefficients missed their lab check, which was fixed beforehand for equal paths. In 15 nonmagnetic compounds at room temperature, two of them silicides and none an aluminide, the main method's differed from the measured ones by a median 59%, with one sign wrong, and 5 of 14 elements' signs were wrong too. For equal times the compounds' differed by 57%, with no sign wrong. With the phonons' own scattering they differed by 39%, with no sign wrong, in the 14 that gave a value. Most of the measurements are of films or were read off figures, and three doubtful ones were left out. Other studies of three of our worst misses, which we looked for only afterwards, differ from those used by up to tenfold and lie nearer to ours, so these figures may overstate our errors up to twofold."], "members": [{"member": "RuGa (Pm-3m)", "note": "In HSE06 the program warned of a possible lower state, with a gap or unpaired spins, though true metals can get that warning too. None was searched for.", "r²SCAN": 1.45, "PBEsol": 1.33, "LAK": 1.51, "HSE06": 1.74, "r²SCAN with spin–orbit coupling": 1.44}, {"member": "RhGa (Pm-3m)", "note": "The mean Hall coefficient's sign depends on the scattering: r²SCAN's for equal paths is the opposite of that for equal times and the phonons' own scattering in r²SCAN, PBEsol and RPBE, and so may be wrong.", "r²SCAN": -2.21, "PBEsol": -2.14, "LAK": -2.25, "HSE06": -2.42, "r²SCAN with spin–orbit coupling": -2.21}, {"member": "IrGa (Pm-3m)", "note": "The mean Hall coefficient's sign depends on the scattering: r²SCAN's for equal paths is the opposite of that for equal times and the phonons' own scattering in r²SCAN, PBEsol and RPBE, and so may be wrong. In r²SCAN its bands' parts of the mean Hall coefficient for equal paths nearly cancel, so unequal scattering could change even its sign.", "r²SCAN": -1.03, "PBEsol": -1.98, "LAK": -1.98, "HSE06": -0.05, "r²SCAN with spin–orbit coupling": -1.92}], "agreement": {"margin": 0.05, "all methods": {"on_each_member's_sign": {"agree": 2, "disagree": 0, "too_close_to_tell": 1}, "on_each_pair's_order": {"agree": 3, "disagree": 0}}, "PBEsol against r²SCAN": {"on_each_member's_sign": {"agree": 3, "disagree": 0}, "on_each_pair's_order": {"agree": 3, "disagree": 0}, "mean_difference": -0.333, "mean_absolute_difference_as_percent_of_the_mean_size": 24.3, "mean_absolute_difference_in_changes_between_members_as_percent_of_their_mean_size": 27.9}, "LAK against r²SCAN": {"on_each_member's_sign": {"agree": 3, "disagree": 0}, "on_each_pair's_order": {"agree": 3, "disagree": 0}, "mean_difference": -0.31, "mean_absolute_difference_as_percent_of_the_mean_size": 22.4, "mean_absolute_difference_in_changes_between_members_as_percent_of_their_mean_size": 27.6}, "HSE06 against r²SCAN": {"on_each_member's_sign": {"agree": 2, "disagree": 0, "too_close_to_tell": 1}, "on_each_pair's_order": {"agree": 3, "disagree": 0}, "mean_difference": 0.353, "mean_absolute_difference_as_percent_of_the_mean_size": 31.6, "mean_absolute_difference_in_changes_between_members_as_percent_of_their_mean_size": 32.5}, "r²SCAN with spin–orbit coupling against r²SCAN": {"on_each_member's_sign": {"agree": 3, "disagree": 0}, "on_each_pair's_order": {"agree": 3, "disagree": 0}, "mean_difference": -0.3, "mean_absolute_difference_as_percent_of_the_mean_size": 19.2, "mean_absolute_difference_in_changes_between_members_as_percent_of_their_mean_size": 24.3}}}, {"quantity": "the mean weak-field Hall coefficient at 295 K, for equal relaxation times, in 1e-10 m³/C", "methods_and_checks": ["Plane-wave PAW DFT, on perfect crystals at zero pressure, some of which may really be disordered, or stable only at another pressure or temperature. The main method is r²SCAN. Every method takes the main one's 0 K lattice. The transport is semiclassical, and the scattering isn't calculated: all states are assumed to have equal times. The mean is a third of the Hall tensor's trace, and is negative for electrons. Our Hall coefficients missed their lab check, which was fixed beforehand for equal paths. In 15 nonmagnetic compounds at room temperature, two of them silicides and none an aluminide, the main method's differed from the measured ones by a median 59%, with one sign wrong, and 5 of 14 elements' signs were wrong too. For equal times the compounds' differed by 57%, with no sign wrong. With the phonons' own scattering they differed by 39%, with no sign wrong, in the 14 that gave a value. Most of the measurements are of films or were read off figures, and three doubtful ones were left out. Other studies of three of our worst misses, which we looked for only afterwards, differ from those used by up to tenfold and lie nearer to ours, so these figures may overstate our errors up to twofold."], "members": [{"member": "RuGa (Pm-3m)", "note": "In HSE06 the program warned of a possible lower state, with a gap or unpaired spins, though true metals can get that warning too. None was searched for.", "r²SCAN": 1.38, "PBEsol": 1.26, "LAK": 1.4, "HSE06": 1.45, "r²SCAN with spin–orbit coupling": 1.44}, {"member": "RhGa (Pm-3m)", "note": "The mean Hall coefficient's sign depends on the scattering: r²SCAN's for equal paths is the opposite of that for equal times and the phonons' own scattering in r²SCAN, PBEsol and RPBE, and so may be wrong.", "r²SCAN": 0.631, "PBEsol": 0.319, "LAK": 1.1, "HSE06": 0.748, "r²SCAN with spin–orbit coupling": 0.658}, {"member": "IrGa (Pm-3m)", "note": "The mean Hall coefficient's sign depends on the scattering: r²SCAN's for equal paths is the opposite of that for equal times and the phonons' own scattering in r²SCAN, PBEsol and RPBE, and so may be wrong. In r²SCAN its bands' parts of the mean Hall coefficient for equal paths nearly cancel, so unequal scattering could change even its sign.", "r²SCAN": 2.26, "PBEsol": 0.81, "LAK": 1.64, "HSE06": 3.54, "r²SCAN with spin–orbit coupling": 1.32}], "agreement": {"margin": 0.05, "all methods": {"on_each_member's_sign": {"agree": 3, "disagree": 0}, "on_each_pair's_order": {"agree": 2, "disagree": 1}}, "PBEsol against r²SCAN": {"on_each_member's_sign": {"agree": 3, "disagree": 0}, "on_each_pair's_order": {"agree": 2, "disagree": 1}, "mean_difference": -0.627, "mean_absolute_difference_as_percent_of_the_mean_size": 44.1, "mean_absolute_difference_in_changes_between_members_as_percent_of_their_mean_size": 81.6}, "LAK against r²SCAN": {"on_each_member's_sign": {"agree": 3, "disagree": 0}, "on_each_pair's_order": {"agree": 3, "disagree": 0}, "mean_difference": -0.0437, "mean_absolute_difference_as_percent_of_the_mean_size": 26.0, "mean_absolute_difference_in_changes_between_members_as_percent_of_their_mean_size": 66.9}, "HSE06 against r²SCAN": {"on_each_member's_sign": {"agree": 3, "disagree": 0}, "on_each_pair's_order": {"agree": 3, "disagree": 0}, "mean_difference": 0.489, "mean_absolute_difference_as_percent_of_the_mean_size": 34.3, "mean_absolute_difference_in_changes_between_members_as_percent_of_their_mean_size": 74.3}, "r²SCAN with spin–orbit coupling against r²SCAN": {"on_each_member's_sign": {"agree": 3, "disagree": 0}, "on_each_pair's_order": {"agree": 2, "disagree": 1}, "mean_difference": -0.284, "mean_absolute_difference_as_percent_of_the_mean_size": 24.0, "mean_absolute_difference_in_changes_between_members_as_percent_of_their_mean_size": 61.4}}}, {"quantity": "the mean weak-field Hall coefficient at 295 K, for the phonons' own scattering, in 1e-10 m³/C", "methods_and_checks": ["Plane-wave PAW DFT, on perfect crystals at zero pressure, some of which may really be disordered, or stable only at another pressure or temperature. The main method is r²SCAN. The linearised Boltzmann equation was solved at 295 K, at each functional's own 0 K lattice and without spin–orbit coupling, with harmonic phonons and their couplings from density-functional perturbation theory. It leaves out thermal expansion, anharmonicity, defects and all other scattering. The mean is a third of the Hall tensor's trace, and is negative for electrons. Our Hall coefficients missed their lab check, which was fixed beforehand for equal paths. In 15 nonmagnetic compounds at room temperature, two of them silicides and none an aluminide, the main method's differed from the measured ones by a median 59%, with one sign wrong, and 5 of 14 elements' signs were wrong too. For equal times the compounds' differed by 57%, with no sign wrong. With the phonons' own scattering they differed by 39%, with no sign wrong, in the 14 that gave a value. Most of the measurements are of films or were read off figures, and three doubtful ones were left out. Other studies of three of our worst misses, which we looked for only afterwards, differ from those used by up to tenfold and lie nearer to ours, so these figures may overstate our errors up to twofold."], "members": [{"member": "RuGa (Pm-3m)", "note": "In HSE06 the program warned of a possible lower state, with a gap or unpaired spins, though true metals can get that warning too. None was searched for.", "r²SCAN": 1.5, "PBEsol": 1.49, "RPBE": 1.56}, {"member": "RhGa (Pm-3m)", "r²SCAN": 1.41, "PBEsol": 0.978, "RPBE": 0.771}, {"member": "IrGa (Pm-3m)", "r²SCAN": 2.51, "PBEsol": 1.2, "RPBE": 2.29}], "agreement": {"margin": 0.05, "all methods": {"on_each_member's_sign": {"agree": 3, "disagree": 0}, "on_each_pair's_order": {"agree": 2, "disagree": 1}}, "PBEsol against r²SCAN": {"on_each_member's_sign": {"agree": 3, "disagree": 0}, "on_each_pair's_order": {"agree": 2, "disagree": 1}, "mean_difference": -0.584, "mean_absolute_difference_as_percent_of_the_mean_size": 32.3, "mean_absolute_difference_in_changes_between_members_as_percent_of_their_mean_size": 118.2}, "RPBE against r²SCAN": {"on_each_member's_sign": {"agree": 3, "disagree": 0}, "on_each_pair's_order": {"agree": 3, "disagree": 0}, "mean_difference": -0.266, "mean_absolute_difference_as_percent_of_the_mean_size": 17.0, "mean_absolute_difference_in_changes_between_members_as_percent_of_their_mean_size": 63.5}}}, {"quantity": "the transverse magnetoresistance at 295 K, in 10 T and for a path of 10 nm, in %", "methods_and_checks": ["Plane-wave PAW DFT, on perfect crystals at zero pressure, some of which may really be disordered, or stable only at another pressure or temperature. The main method is r²SCAN. Every method takes the main one's 0 K lattice. The transport is semiclassical, and the scattering isn't calculated: all states are assumed to have equal paths. It's a mean over three axes at right angles, and has no lab check."], "members": [{"member": "RuGa (Pm-3m)", "note": "In HSE06 the program warned of a possible lower state, with a gap or unpaired spins, though true metals can get that warning too. None was searched for.", "r²SCAN": 0.34, "PBEsol": 0.32, "LAK": 0.35, "HSE06": 0.42, "r²SCAN with spin–orbit coupling": 0.25}, {"member": "RhGa (Pm-3m)", "r²SCAN": 0.48, "PBEsol": 0.47, "LAK": 0.48, "HSE06": 0.47, "r²SCAN with spin–orbit coupling": 0.46}, {"member": "IrGa (Pm-3m)", "r²SCAN": 1.7, "PBEsol": 2.3, "LAK": 1.3, "HSE06": 1.5, "r²SCAN with spin–orbit coupling": 1.5}], "agreement": {"margin": 0.01, "all methods": {"on_each_member's_sign": {"agree": 3, "disagree": 0}, "on_each_pair's_order": {"agree": 3, "disagree": 0}}, "PBEsol against r²SCAN": {"on_each_member's_sign": {"agree": 3, "disagree": 0}, "on_each_pair's_order": {"agree": 3, "disagree": 0}, "mean_difference": 0.19, "mean_absolute_difference_as_percent_of_the_mean_size": 25.0, "mean_absolute_difference_in_changes_between_members_as_percent_of_their_mean_size": 45.6}, "LAK against r²SCAN": {"on_each_member's_sign": {"agree": 3, "disagree": 0}, "on_each_pair's_order": {"agree": 3, "disagree": 0}, "mean_difference": -0.13, "mean_absolute_difference_as_percent_of_the_mean_size": 16.3, "mean_absolute_difference_in_changes_between_members_as_percent_of_their_mean_size": 30.1}, "HSE06 against r²SCAN": {"on_each_member's_sign": {"agree": 3, "disagree": 0}, "on_each_pair's_order": {"agree": 3, "disagree": 0}, "mean_difference": -0.0433, "mean_absolute_difference_as_percent_of_the_mean_size": 11.5, "mean_absolute_difference_in_changes_between_members_as_percent_of_their_mean_size": 20.6}, "r²SCAN with spin–orbit coupling against r²SCAN": {"on_each_member's_sign": {"agree": 3, "disagree": 0}, "on_each_pair's_order": {"agree": 3, "disagree": 0}, "mean_difference": -0.103, "mean_absolute_difference_as_percent_of_the_mean_size": 12.3, "mean_absolute_difference_in_changes_between_members_as_percent_of_their_mean_size": 13.2}}}]}